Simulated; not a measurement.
{"formula": "BiInS2", "space_group": "C2/c", "property": "Seebeck coefficient against doping and temperature", "of": {"carriers": "electrons"}, "method": {"name": "Boltzmann equation at a constant relaxation time, on r²SCAN's bands with spin–orbit coupling and without rVV10", "program": "The DFT code and BoltzTraP2 26.3.1", "known_error": "In our tests on six undoped semimetals at 300 K, it had the wrong sign in four, and missed the measured coefficients by 9 to 177 μV/K. In later tests with the DFT code on ScAs and WSi₂, whose bands overlap by over 1 eV, it had the right signs, and missed their small coefficients by up to 7 μV/K. Our only test on a doped crystal whose bands overlap by over 0.1 eV in r²SCAN was Cu₃SbSe₄, which is really a semiconductor, and there it missed measured coefficients by up to 340 μV/K. Our checks add no k-points between the lines that a note describes, so a value can occasionally be off by several times what they show, above all where many bands cross near an edge, as in a supercell."}, "notes": ["Each mass is that of one parabolic band with as many electrons and the same conductivity or Seebeck coefficient. Those are of the electrons alone, and count the undoped crystal's own among them.", "While one sign of carrier conducts, the coefficient depends on how the relaxation time changes with energy, and not on its length. The second set of values has scattering in proportion to the density of states, which in doped crystals missed measurements by more, nearly always falling short, and sometimes had the wrong sign. Among undoped semimetals it had the measured sign in CoSi, NbP, NbAs, TaAs and ScAs, but on r²SCAN's bands not in Fe₂VAl.", "Doping only moves the Fermi level in the static crystal's bands, which is crude at 10²¹ per cm³. Phonon drag and polarons are left out, and whether the crystal can be so doped or so heated isn't calculated."], "caution": "Some of these results are doubtful; see the notes after them.", "values": {"net_doping_per_cm3": [1e+18, 1e+19, 1e+20, 1e+21], "seebeck_coefficient_microvolt_per_K": {"300 K": [-1, -1, -1, -1], "600 K": [-3, -3, -3, -1], "900 K": [-6, -5, -5, 0]}, "seebeck_coefficient_with_scattering_by_density_of_states_microvolt_per_K": {"300 K": [-3, -3, -3, 0], "600 K": [-6, -6, -6, 2], "900 K": [-9, -9, -8, 3]}, "seebeck_coefficient_by_axis_microvolt_per_K": {"best conducting": {"300 K": [-1, -1, -1, 0], "600 K": [-2, -2, -2, 1], "900 K": [-4, -4, -4, 5]}, "second": {"300 K": [-2, -2, -2, -1], "600 K": [-4, -4, -4, -2], "900 K": [-6, -6, -6, -3]}, "third": {"300 K": [-2, -2, -2, -17], "600 K": [-9, -9, -12, -57], "900 K": [-30, -30, -35, -89]}}, "conductivity_over_relaxation_time_1e18_per_ohm_m_s": {"300 K": [240, 240, 240, 250], "600 K": [240, 240, 240, 250], "900 K": [240, 240, 240, 240]}, "conductivity_over_relaxation_time_by_axis_1e18_per_ohm_m_s": {"best conducting": {"300 K": [370, 370, 370, 380], "600 K": [370, 370, 370, 370], "900 K": [370, 370, 370, 370]}, "second": {"300 K": [350, 350, 350, 360], "600 K": [350, 350, 350, 360], "900 K": [340, 350, 350, 360]}, "third": {"300 K": [5.5, 5.5, 5.6, 6.4], "600 K": [5.7, 5.7, 5.7, 7.3], "900 K": [6.2, 6.2, 6.3, 8.8]}}, "undoped_seebeck_coefficient_microvolt_per_K": {"300 K": -1, "600 K": -3, "900 K": -6}, "undoped_seebeck_coefficient_with_scattering_by_density_of_states_microvolt_per_K": {"300 K": -3, "600 K": -6, "900 K": -9}, "undoped_seebeck_coefficient_by_axis_microvolt_per_K": {"best conducting": {"300 K": -1, "600 K": -2, "900 K": -4}, "second": {"300 K": -2, "600 K": -4, "900 K": -6}, "third": {"300 K": -2, "600 K": -9, "900 K": -30}}, "undoped_conductivity_over_relaxation_time_1e18_per_ohm_m_s": {"300 K": 240, "600 K": 240, "900 K": 240}, "undoped_conductivity_over_relaxation_time_by_axis_1e18_per_ohm_m_s": {"best conducting": {"300 K": 370, "600 K": 370, "900 K": 370}, "second": {"300 K": 350, "600 K": 350, "900 K": 340}, "third": {"300 K": 5.5, "600 K": 5.7, "900 K": 6.2}}, "undoped_carriers_of_each_sign_per_cm3": {"300 K": 3.1e+21, "600 K": 3.1e+21, "900 K": 3.1e+21}, "fermi_level_above_the_conduction_band_bottom_eV": {"300 K": [0.82, 0.82, 0.84, 0.98], "600 K": [0.82, 0.83, 0.84, 0.98], "900 K": [0.83, 0.83, 0.84, 0.98]}, "conductivity_mass_in_electron_masses": {"300 K": [0.76, 0.76, 0.76, 0.75], "600 K": [0.76, 0.76, 0.76, 0.75], "900 K": [0.76, 0.76, 0.76, 0.77]}, "seebeck_mass_in_electron_masses": {"300 K": [null, null, null, null], "600 K": [0.61, 0.61, 0.6, 0.46], "900 K": [0.59, 0.58, 0.57, 0.4]}, "highest_power_factor_over_relaxation_time_1e10_W_per_m_K2_s": {"300 K": null, "600 K": 0.25, "900 K": 0.74}, "doping_at_that_power_factor_per_cm3": {"300 K": null, "600 K": 1e+17, "900 K": 1e+17}, "seebeck_coefficient_at_that_power_factor_microvolt_per_K": {"300 K": null, "600 K": -3, "900 K": -6}, "overlap_of_these_bands_eV": 2.06}, "structure": {"cell": {"a": 17.09, "b": 3.641, "c": 6.649, "beta": 105.08}, "sites": [["Bi", "4a", 0, 0, 0], ["In", "4c", 0.25, 0.25, 0], ["S", "8f", 0.1614, 0.2331, 0.6107]], "relaxed_in": "r²SCAN+rVV10", "starting_structure": "a calculated one from the Alexandria database"}, "ground_state": {"method": "r²SCAN+rVV10", "program": "dft", "energy_above_hull_meV_per_atom": 43, "magnetic_order": "none"}, "notes_on_the_results": {"notes": ["The undoped crystal's own electrons and holes change the coefficient by 10 μV/K or more up to 10²¹ per cm³ at 300 K, up to 10²¹ at 600 K and up to 10²¹ at 900 K, and the second set's often at heavier doping and lower temperature too. Those values hang on the overlap, and on giving electrons and holes the same relaxation time. r²SCAN can close a real gap. HSE06 gives these bands no gap.", "The bands have an overlap of 2.06 eV, against an overlap of 2.99 eV without spin–orbit coupling. A narrow gap or an overlap can change much with the method, and these results with it.", "Within 0.3 eV of their bottom, the conduction bands have minima at a point near k = (0.34, 0.49, 0.15) (4 valleys). Here k is in the reciprocal axes of the conventional cell. Valleys with a barrier of under 15 meV between them count as one. Where two bands cross, the interpolation can make the crossing look like a valley.", "The sums count the calculated bands' states within 1.2 eV of the band edges, with BoltzTraP2's limit on the Fermi function's argument (fd._FD_XMAX) set to 60. For the second set, our script finds the mean squared velocity at each energy in bins of 0.005 meV, on up to eight randomly shifted k-meshes.", "BoltzTraP2 interpolated the bands from 1,404 k-points that symmetry leaves distinct, and misses further points in and around the overlap by about 6 meV. The crystal's lattice planes lie up to 8.3 Å apart, so each k-point near a band edge was put on a line of 16 across the zone, at right angles to those planes. As a check, the sums were repeated with lines of half as many, and with a Fourier series that is smoother from one line to the next, and on a coarser mesh of the interpolated bands, each time with other random shifts. That changes the given tables of Seebeck coefficients and conductivities by 3% or less, with a coefficient's size taken as at least 86 μV/K and at most 500. Any that it changes by over 5%, or doesn't give, is null, as is an axis's coefficient wherever its conductivity is. So is any mass or power factor that rests on one, or itself changes by over 10%, or whose best doping isn't settled.", "If the real crystal has a gap, even HSE06 may leave it too narrow or closed, since the structure was relaxed without one, which can move the bonds that set it.", "The undoped values hang on the overlap, and the coefficient above all on the assumption that electrons and holes have the same relaxation time.", "The values without an axis are for grains of all orientations side by side. In so low a symmetry the axes are the conductivity's principal ones, which are found anew at each doping and temperature. It can conduct under 5% as well along the third as it does at best, so the coefficient there is of little use, and a few carriers of the other sign can set it.", "The highest power factor is sought among the dopings of 10¹⁷ to 10²¹ per cm³ that give the coefficient the carriers' own sign, and leave the Fermi level within 0.5 eV of the overlap. At 600 and 900 K it is still rising at one of those limits. At 600 and 900 K its coefficient is under 100 μV/K in size, so the carriers' own conduction of heat would leave a poor thermoelectric.", "The remaining notes are on the crystal's structure and ground state.", "Another structure of this formula, one from Alexandria in space group P2_1/m, lies 13 meV per atom below the crystal."]}, "run_times": {"this_property": ["r²SCAN single point (8 atoms, 60 k-points): 7 s on 4 vCPUs (AMD EPYC).", "r²SCAN single point (8 atoms, 480 k-points): 8 s on 16 vCPUs (AMD EPYC).", "r²SCAN single point with band energies (8 atoms, 240 k-points, bands at 296 k-points): 8 s on 16 vCPUs (AMD EPYC).", "r²SCAN+SOC single point with band energies, 4 runs (8 atoms, 288 k-points): from 19 s (bands at 58 k-points) to 58 s (bands at 263 k-points) on 16 vCPUs, summing to 2.4 min.", "r²SCAN+SOC single point with band energies, 4 runs (8 atoms, 288 k-points): from 32 s to 2.4 min (both of those: bands at 191 k-points) on 16 vCPUs (Intel Xeon), summing to 5.8 min.", "BoltzTraP2, band interpolation and Boltzmann transport, 3 runs (8 atoms, 12 bands): from 58 s to 2.0 min (both of those: 1,404 irreducible k-points) on 4 vCPUs (AMD EPYC), summing to 4.1 min.", "BoltzTraP2, band interpolation and Boltzmann transport (8 atoms, 12 bands, 1,404 irreducible k-points): 98 s on 16 vCPUs (AMD EPYC).", "BoltzTraP2, band interpolation and search for valleys (8 atoms, 12 bands, 647 irreducible k-points): 32 s on 4 vCPUs (AMD EPYC).", "Together these used 3.0 vCPU-hours."]}}